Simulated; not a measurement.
{"formula": "Pt5Au", "space_group": "C2/m", "property": "electric field gradients and quadrupole couplings", "method": {"name": "r²SCAN", "program": "dft", "known_error": "These runs use's own PAW data, which differ from the ground state's."}, "notes": ["The gradients are for atoms at rest. Vzz is the tensor's principal value of largest size. A coupling is the size of eQVzz/h, for the isotope's tabulated quadrupole moment Q (Stone, IAEA, INDC(NDS)-0833, 2021). A site's number counts its element's sites in the structure's order.", "Spin–orbit coupling is left out, which can move the gradients at and beside Pt and Au. In our tests it moved some heavy elements' by next to nothing, and Bi's in Bi₂Se₃ by over half."], "caution": "The crystal's structure or ground state is in some doubt; see the notes after the results.", "structure": {"cell": {"a": 9.342, "b": 2.785, "c": 7.962, "beta": 115.15}, "sites": [["Pt", "2a", 0, 0, 0], ["Pt", "4i", 0.3308, 0, 0.6704], ["Pt", "4i", 0.3352, 0, 0.1628], ["Au", "2c", 0, 0, 0.5]], "relaxed_in": "r²SCAN", "starting_structure": "a calculated one from the Alexandria database"}, "values": {"sites": {"Pt1": {"Vzz_1e21_V_per_m2": -1.65, "asymmetry": 0.59}, "Pt2": {"Vzz_1e21_V_per_m2": -3.22, "asymmetry": 0.67}, "Pt3": {"Vzz_1e21_V_per_m2": -2.94, "asymmetry": 0.38}, "Au": {"Vzz_1e21_V_per_m2": -1.77, "asymmetry": 0.23, "Vzz_axis": "at 90° to its shortest bond (to Au)", "isotope": "197Au", "quadrupole_coupling_size_MHz": 23.4, "highest_NQR_line_MHz": 11.8}}}, "ground_state": {"method": "r²SCAN", "program": "dft", "energy_above_hull_meV_per_atom": 41, "magnetic_order": "none"}, "notes_on_the_results": {"notes": ["By Löwdin's projections in the DFT code, Au's d orbitals hold 9.67 electrons, and dxy + dx²−y² − (dxz + dyz)/2 − dz² is +0.01, with z along the axis of Vzz. These counts move charge from anions to cations, so they compare only between sites with like neighbours, and to about 0.03 electron. A positive imbalance makes Vzz more positive, but uneven p orbitals, which aren't counted, often outweigh it.", "The gradient at Pt1, Pt2 and Pt3 is what is left of large parts that cancel.", "The gradient at Au is less sure than the known error says. Those of linear gold(I) were 11 to 38% too small, and those of square-planar gold(III) up to 1.9 mm/s off, most of all where the measured one is near zero.", "At Pt1, Pt2 and Pt3, a coarser mesh of k-points may change the gradient by up to a quarter, or by 0.04 × 10²¹ V/m² where it is small.", "We haven't compared a gradient at Pt1, Pt2 and Pt3 with measurement, so the known error doesn't cover it.", "The remaining notes are on the crystal's structure and ground state.", "Another structure of this formula, one from Alexandria in space group P4/mmm, lies 15 meV per atom below the crystal."]}, "run_times": {"this_property": ["r²SCAN single point with electric field gradients (6 atoms, 4,500 k-points): 35 s on 16 vCPUs (Intel Xeon).", "r²SCAN single point with electric field gradients on a coarser k-mesh as a check (6 atoms, 2,100 k-points): 1.8 min on 4 vCPUs (Intel Xeon).", "r²SCAN single point (6 atoms, 972 k-points): 62 s on 4 vCPUs (Intel Xeon).", "Together these used 20 vCPU-minutes."]}}